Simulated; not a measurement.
{"formula": "C28H26N4S4", "space_group": "P-1", "property": "Bader charges", "method": {"name": "r²SCAN+rVV10, with Bader's analysis of the density", "program": "our DFT code", "known_error": "In our tests on over 100 crystals, our DFT code's and VASP's mean charges of an element differed by 0.01 e in the median, and by about 0.3 e at most, in perchlorates, where our DFT code's match a calculation with all the electrons."}, "notes": ["Sites are numbered by element in the order of the structure's list, and are given only where an element's atoms differ by 0.05 e or more.", "A Bader charge is not an oxidation state: in a salt it's usually smaller, and in an alloy it also counts how the atoms share the space.", "Our own script averages the atoms' charges, and gives any maximum of the density on a bond between two like atoms of a non-metal or metalloid to those atoms."], "caution": "The crystal's structure or ground state is in some doubt; see the notes after the results.", "structure": {"cell": {"a": 5.253, "b": 7.105, "c": 18.061, "alpha": 94.24, "beta": 95.89, "gamma": 111.01}, "sites": [["C", "2i", 0.0266, 0.5033, 0.2642], ["C", "2i", 0.0392, 0.5239, 0.8146], ["C", "2i", 0.1193, 0.0648, 0.9854], ["C", "2i", 0.1781, 0.579, 0.146], ["C", "2i", 0.1891, 0.3377, 0.5171], ["C", "2i", 0.2618, 0.1267, 0.1141], ["C", "2i", 0.2808, 0.1258, 0.6158], ["C", "2i", 0.2949, 0.6472, 0.8542], ["C", "2i", 0.332, 0.171, 0.0414], ["C", "2i", 0.3263, 0.1899, 0.5382], ["C", "2i", 0.4103, 0.9485, 0.7207], ["C", "2i", 0.4423, 0.192, 0.2537], ["C", "2i", 0.4308, 0.9874, 0.6395], ["C", "2i", 0.4645, 0.2259, 0.1735], ["H", "2i", 0.0303, 0.7233, 0.4779], ["H", "2i", 0.0596, 0.0491, 0.6177], ["H", "2i", 0.21, 0.3739, 0.4598], ["H", "2i", 0.1932, 0.8819, 0.7283], ["H", "2i", 0.2243, 0.123, 0.2602], ["H", "2i", 0.2794, 0.4802, 0.5546], ["H", "2i", 0.2502, 0.0545, 0.4969], ["H", "2i", 0.35, 0.2625, 0.6567], ["H", "2i", 0.3521, 0.9421, 0.3678], ["H", "2i", 0.3461, 0.8427, 0.6029], ["H", "2i", 0.452, 0.7401, 0.4633], ["H", "2i", 0.4751, 0.664, 0.7097], ["H", "2i", 0.4971, 0.0926, 0.7574], ["N", "2i", 0.0929, 0.5288, 0.3285], ["N", "2i", 0.3566, 0.6624, 0.1133], ["S", "2i", 0.0717, 0.0479, 0.888], ["S", "2i", 0.335, 0.6556, 0.9522]], "relaxed_in": "r²SCAN+rVV10", "starting_structure": "a measured one from the Crystallography Open Database"}, "values": {"mean_charges_e": {"C": 0.12, "H": 0.0, "N": -1.24, "S": 0.36}, "charges_of_unlike_sites_e": {"C1": 0.93, "C2": 0.23, "C3": -0.13, "C4": 0.92, "C5": -0.01, "C6": -0.19, "C7": 0.03, "C8": -0.14, "C9": -0.15, "C10": 0.04, "C11": 0.03, "C12": 0.03, "C13": 0.03, "C14": 0.08, "H1": 0.0, "H2": -0.02, "H3": 0.02, "H4": -0.01, "H5": 0.02, "H6": 0.0, "H7": -0.01, "H8": -0.02, "H9": 0.0, "H10": 0.01, "H11": 0.0, "H12": 0.05, "H13": 0.0, "N1": -1.2, "N2": -1.27}, "mean_basin_volumes_Å3": {"C": 9.2, "H": 6.8, "N": 20.8, "S": 23.0}}, "ground_state": {"method": "r²SCAN+rVV10", "program": "our DFT code", "energy_above_hull_meV_per_atom": 233, "magnetic_order": "none"}, "notes_on_the_results": {"notes": ["The basins leave out 2% of the cell, where the density is under 0.001 electrons per bohr³.", "The remaining notes are on the crystal's structure and ground state.", "In our tests on crystals of molecules, so narrow a gap in r²SCAN+rVV10 was typically 25 to 40% narrower than HSE06's, which may itself be too narrow."]}, "run_times": {"this_property": ["Our DFT code, r²SCAN+rVV10 single point with Bader charges (62 atoms, 70 k-points): 51 s on 16 vCPUs (AMD EPYC)."]}}